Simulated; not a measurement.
{"formula": "ScSi", "space_group": "Cmcm", "property": "relaxed structure and ground state", "method": {"name": "revPBE", "program": "dft", "in_general": "The crystal is relaxed with density functional theory in a plane-wave PAW code, using revPBE, a GGA functional, with spin. DFT starts from a learned potential's guess (PET-MAD or PET-OMat) where that lies near the starting structure, and from the starting structure too where the guess goes far. A few collinear magnetic orders are tried wherever a moment survives, and the relaxation keeps the starting symmetry unless such an order lowers it. All this is at 0 K, for perfectly ordered crystals, without zero-point energy, spin–orbit coupling, a Hubbard U or long-range dispersion forces."}, "structure": {"cell": {"a": 4.02, "b": 9.967, "c": 3.687}, "sites": [["Sc", "4c", 0, 0.1391, 0.25], ["Si", "4c", 0, 0.4189, 0.25]], "relaxed_in": "revPBE", "starting_structure": "a calculated one from the Materials Project", "before_relaxation": {"space_group": "Cmcm", "cell": {"a": 3.994, "b": 9.907, "c": 3.667}, "sites": [["Sc", "4c", 0, 0.1392, 0.25], ["Si", "4c", 0, 0.4194, 0.25]]}}, "values": {"volume_Å3_per_atom": 18.47, "density_g_per_cm3": 3.28, "formation_energy_eV_per_atom": -0.812, "band_gap_eV": 0.0, "magnetic_order": "none"}, "notes_on_the_results": {"notes": ["Relaxed ScSi: space group Cmcm, 4 atoms in the primitive cell, 18.47 Å³ per atom, 3.28 g/cm³", "Neighbours: Sc has 7 Si (5 at 2.79 and 2 at 2.98 Å) and 8 Sc (2 at 3.33, 4 at 3.51 and 2 at 3.69 Å). Si has 2 Si at 2.45 Å (98° apart) and 7 Sc (5 at 2.79 and 2 at 2.98 Å).", "Formation energy: −0.812 eV per atom, from hcp Sc (space group P6_3/mmc, ferromagnetic in revPBE, unlike the real metal) and Si (space group Fd-3m).", "Magnetism: no moments. No lower state came from starting with parallel spins.", "Band gap (revPBE): none, so it is a metal. The density of states at the Fermi level, averaged over about 0.1 eV, is 0.54 per eV per atom."]}, "run_times": {"this_calculation": ["revPBE single point, 4 runs (4 atoms): from 4 s (144 k-points, spin-polarised) to 6 s (448 k-points, spin-polarised, light settings) on 4 vCPUs, summing to 20 s.", "revPBE relaxation (4 atoms, 480 k-points, 6 steps): 9 s on 4 vCPUs (Intel Xeon).", "revPBE relaxation (4 atoms, 2,880 k-points, 5 steps): 21 s on 16 vCPUs (AMD EPYC).", "revPBE single point with band energies (4 atoms, 576 k-points, bands at 462 k-points): 8 s on 4 vCPUs (Intel Xeon).", "Together these used 8.1 vCPU-minutes."]}}